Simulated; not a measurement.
{"film": "amorphous Zn₂SiO₄", "guest": "Hf", "charge": "+4", "method": "Plane-wave PAW DFT in our DFT code, at Γ, in fixed periodic cells with one added atom of the guest. Many starts were proposed by a learned potential, and r²SCAN found every structure here, with a cutoff of 330 eV, coarse grids and a held total spin. Energies are single points at those structures, with a free spin and the program's search for lower electronic states, in r²SCAN, r²SCAN+rVV10 and PBEsol at 570 eV, and in HSE06 and DD-PBE0 at 510 eV. (The cutoffs are smooth, and the program's warnings quote their upper ends, 10% higher.) Another method may prefer another site, spin or path than r²SCAN's. DD-PBE0 is PBE0 with 1/ε∞ of exact exchange, here 0.32. A full shell with a wide gap was tested for a magnetic state only in r²SCAN. There is no spin–orbit coupling, and no thermal or zero-point term. A cell's highest filled and lowest empty Kohn–Sham levels are given where they lie at the guest, shifted for its images, which can put them outside the gap.", "cells": "The film is modelled by 5 periodic cells, with no surface, which were chosen from 8 for a low energy and a wide gap. They were quenched from the melt, with springs to keep hot anions from pairing: 5 by the learned potential NEP89, under 1 GPa, at a median of about 8 K/ps. The learned potential PET-MAD-S 1.6 then annealed each briefly and kept whichever of 320 or more local disturbances lowered it, and r²SCAN+rVV10 relaxed it to zero stress. This record uses 2 of them.", "check_against_measurements": "This film and charge haven't been checked. In the method's main check, which it missed, singly charged ions' barriers in SiO₂ and As₂Se₃ were about a quarter too low. Six looser comparisons were from 56% too low to 31% too high, and four disputed or doubtful measurements were missed by factors of 2 to 9.", "known_errors": "Cells' barriers scatter by a median 21% of their mean. A missed chain leaves a barrier too high, and a missed site too low. Searched twice as hard from another seed, 11 barriers under 2.8 eV moved by a mean of 7% (37% at worst). Higher ones are usually too high: 11 moved by a mean of 12% (39% at worst), mostly downwards. The RPA, at r²SCAN's structures, differed from 113 full shells' barriers by a mean of 4%, and VASP's r²SCAN from 14 barriers by 1%. In cells four times as large, 9 barriers at charge +1 moved by a mean of 1.4%, and 3 other saddles weren't found again. Real films have rarer and deeper traps, and other defects, than a few small cells do.", "film_alone": {"atoms_in_a_cell": {"O": 64, "Si": 16, "Zn": 32}, "density_g_per_cm3": 4.56, "r²SCAN_permittivity_at_Γ_as_a_median_of_three_cells": {"static": 9.92, "optical": 3.15}, "gap_at_Γ_eV": {"r²SCAN": 2.85, "r²SCAN+rVV10": 2.79, "PBEsol": 2.27, "HSE06": 4.15, "DD-PBE0": 5.62}}, "definitions": "A cell's barrier is the highest top on the lowest chain of hops found that takes the guest from its lowest site to a site at least 10 Å away, and counts from the lowest site. The search, in r²SCAN, pulled the guest from the low sites in many directions, ran elastic bands between some of them, converged the saddles that mattered, and relaxed to both sides of each. The other methods were run only at the first site and r²SCAN's one or two highest tops, so they can miss their own highest. It's that atom's own barrier, with no field and no other defect. The charge is the whole cell's, and the barrier has no correction for its images. The film's strain energy is that of its atoms as they stand, with the guest taken away, over the untouched film. Its lasting change compares the last site with the first, each emptied and relaxed. Two of the film's atoms count as bonded up to 0.33 Å over their covalent radii's sum, unless both are Si, Ge, B or P and they share two or more N, O or C neighbours. A bond is listed as broken or made only if their distance also changes by over 0.5 Å, and a metal's contacts with metals, Si or Ge aren't listed.", "this_charge's_mean_energy_over_the_stablest_at_mid-gap_eV": {"r²SCAN": 0.0, "HSE06": 0.0}, "methods_spread_percent_of_r²SCAN's": 14, "methods_agree_on_the_cells'_order": true, "rates": {"about": "log₁₀ of the rate a second of such a move, from each method's mean barrier, with an assumed prefactor of 10¹³ a second, no field, and the film and the charge unchanged. An error of 0.2 eV is 1.5 powers of ten at 400 °C.", "100 °C": {"r²SCAN": -45.6, "r²SCAN+rVV10": -45.3, "PBEsol": -41.6, "HSE06": -48.5, "DD-PBE0": -49.8, "r²SCAN's_slowest_and_fastest_cells": [-59.4, -31.8]}, "400 °C": {"r²SCAN": -19.5, "r²SCAN+rVV10": -19.3, "PBEsol": -17.2, "HSE06": -21.1, "DD-PBE0": -21.8, "r²SCAN's_slowest_and_fastest_cells": [-27.1, -11.8]}}, "by_cell": {"cell 1": {"search": "4 paths that a learned potential proposed, 726 pulls and 17 bands met 510 sites and 79 converged saddles, in 46,453 force calls, of which the last 10,111 gained little or nothing. It had gone on from a lower site that was found after it first ended.", "r²SCAN": {"lowest_site": {"film's_bonds_changed": {"broken": {"Zn–O": 31}, "made": {"Zn–O": 26}}, "guest's_Bader_charge_e": 2.83, "cell's_moment_μB": 0, "film's_strain_energy_eV": 9.08}, "highest_top": {"distance_from_the_lowest_site_Å": 3.6, "film's_bonds_changed_since_then": {"broken": {"Zn–O": 7}, "made": {"Zn–O": 11}}, "neighbours_Å": "O 1.99, O 2.01, O 2.14, O 2.15, O 2.25, O 2.44", "guest's_Bader_charge_e": 2.73, "cell's_moment_μB": 0, "film's_strain_energy_eV": 10.06}, "hops": [{"top_eV": 3.48, "top_is": "the highest point of a pull or a band, as no saddle converged", "neighbours_at_the_top_Å": "O 1.98, O 2.04, O 2.07, O 2.17, O 2.29, O 2.34, O 2.59, Zn 2.65", "next_site_eV": 1.73, "neighbours_there_Å": "O 1.99, O 2.07, O 2.09, O 2.12, O 2.14, O 2.20", "guest_moves_Å": 2.5, "film's_largest_move_Å": 3.4, "lesser_sites_passed": 4}, {"top_eV": 3.38, "neighbours_at_the_top_Å": "O 1.99, O 2.00, O 2.05, O 2.09, O 2.40, O 2.42", "next_site_eV": 0.05, "neighbours_there_Å": "O 2.05, O 2.06, O 2.07, O 2.12, O 2.18, O 2.25", "guest_moves_Å": 2.3, "film's_largest_move_Å": 3.5}, {"top_eV": 5.36, "top_is": "the highest point of a pull or a band, as no saddle converged", "neighbours_at_the_top_Å": "O 1.99, O 2.01, O 2.14, O 2.15, O 2.25, O 2.44", "next_site_eV": 1.68, "guest_moves_Å": 5.8, "film's_largest_move_Å": 3.1, "lesser_sites_passed": 7}, {"top_eV": 4.95, "neighbours_at_the_top_Å": "O 1.97, O 2.12, O 2.12, O 2.13, O 2.19, O 2.35", "next_site_eV": 2.31, "neighbours_there_Å": "O 1.96, O 1.97, O 2.13, O 2.13, O 2.17, O 2.38", "guest_moves_Å": 3.5, "film's_largest_move_Å": 2.6, "lesser_sites_passed": 10}, {"top_eV": 4.9, "neighbours_at_the_top_Å": "O 1.94, O 1.95, O 2.09, O 2.13, O 2.65, O 2.65", "next_site_eV": 2.24, "guest_moves_Å": 2.2, "film's_largest_move_Å": 2.3, "lesser_sites_passed": 5}, {"top_eV": 5.27, "neighbours_at_the_top_Å": "O 1.89, O 1.96, O 1.99, O 2.02, O 2.90", "next_site_eV": 2.86, "neighbours_there_Å": "O 2.03, O 2.04, O 2.05, O 2.06, O 2.06, O 2.42", "guest_moves_Å": 2.8, "film's_largest_move_Å": 3.1, "lesser_sites_passed": 1}], "film's_bonds_changed_at_the_end": {"broken": {"Zn–O": 15}, "made": {"Zn–O": 16}}, "lasting_change_in_the_film_eV": -0.06}}}, "doubts": ["Some of these results are doubtful; see the notes after them."], "notes_on_the_results": {"doubts": ["The highest top in cell 1 is the highest point of a pull or a band, as no saddle converged, so it's rough, and more often too high than too low.", "The highest top in cell 2 is the highest point of a pull or a band, as no saddle converged, so it's rough, and more often too high than too low.", "In cell 2 the guest leaves the film damaged, so a lower way probably exists, which may be a collective one."]}, "run_times": ["further relaxations at one charge, in r²SCAN at the searches' cutoff, in our DFT code, 2 runs (113 atoms): 78 to 93 s each on one H100.", "a stretch of the search for hops, in r²SCAN at the searches' cutoff, in our DFT code, 10 runs (113 atoms): 309 to 2,771 s each on one H100.", "searches for saddles and their ends with a learned potential, and not DFT, 8 runs (113 atoms): 346 to 770 s each on one shared H100.", "saddles from proposed paths, in r²SCAN at the searches' cutoff, in our DFT code, 3 runs (113 atoms): 155 to 281 s each on one H100.", "relaxations of the film with the guest taken out, in r²SCAN at the searches' cutoff, in our DFT code, 4 runs (112 atoms): 832 to 1,136 s each on 4 vCPUs (AMD EPYC 9755).", "single points in r²SCAN, with the search for lower states, in our DFT code, 10 runs (112 to 113 atoms): 110 to 833 s each on 8 vCPUs (AMD EPYC 9755).", "single points in r²SCAN, then r²SCAN+rVV10, then PBEsol, with the search for lower states, in our DFT code, 6 runs (113 atoms): 121 to 359 s each on 8 vCPUs (AMD EPYC 9755).", "single points in HSE06, then DD-PBE0, with the search for lower states, in our DFT code, 6 runs (113 atoms): 15 to 22 s each on one H100."]}